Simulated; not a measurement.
{"formula": "KNbS2", "space_group": "P6_3/mmc", "property": "point defect", "of": {"defect": "As on S's site"}, "method": {"name": "HSE06 supercell at one k-point, with the atoms held where r²SCAN left them after a search in PBEsol, and corrected for its size", "program": "VASP 6.6.1, with our DFT code for the band gap and the permittivities, and pydefect 0.10.1 for the correction"}, "notes": ["Charges from +1 to −1 were calculated, in a supercell of 72 atoms whose images lie 10.4 Å apart. There, at one mean-value k-point, away from Γ, VASP relaxed eight defect structures with PBEsol, and then, with r²SCAN, the best at each charge that the defect held. A relaxation stops, often at its first step in the second functional, once it is predicted to gain under 4 meV more in the first or 8 meV in the second, and that gain is counted. One that runs out of steps may have up to 50 meV left. The size correction (after Kumagai and Oba) uses a static permittivity of 7.4 to 13.8 by axis.", "Only the nearest neighbours are listed, so longer bonds may be left out."], "caution": "Some of these results are doubtful; see the notes after them.", "values": {"host_band_gap_eV": 1.29, "stable_charges": [0, -1], "transition_levels": [{"charges": "0/-1", "above_valence_band_eV": null, "below_conduction_band_eV": null}]}, "structure": {"cell": {"a": 3.463, "c": 15.542}, "sites": [["K", "2a", 0, 0, 0], ["Nb", "2b", 0, 0, 0.25], ["S", "4f", "1/3", "2/3", 0.1512]], "relaxed_in": "r²SCAN", "starting_structure": "a calculated one from the Materials Project"}, "ground_state": {"method": "r²SCAN", "program": "our DFT code", "energy_above_hull_meV_per_atom": 0, "magnetic_order": "none"}, "notes_on_the_results": {"notes": ["VASP then ran HSE06 on two of the defect's structures and on the perfect cell, with the atoms held. Those are the states that were stable in r²SCAN or might become so, and the hybrid hasn't tested any other charge. The valence-band top is the perfect cell's highest level, moved by r²SCAN's step from its k-point to the true top, and the gap of 1.3 eV is HSE06's by our DFT code.", "A carrier is widely spread in the hybrid. In so small a cell its exchange with itself and the size correction then make its level too deep, so that isn't settled. In our tests such acceptors came out 0.15 to 0.35 eV deeper than measured.", "As the Fermi level rises through the gap, the defect's charge goes from 0 to −1. (0/−1) isn't settled, and came out 0.09 eV above the valence-band top and 1.20 eV below the conduction-band bottom. No positive state was found to be stable in the gap.", "Counting from the valence-band top, the study from r²SCAN's energies, in the same gap, has (0/−1) shallow, about 0.058 eV from the valence-band top by a hydrogen-like model.", "At a charge of −1, it has 3 Nb at 2.61 Å, 3 K at 3.06 Å and 1 S at 3.17 Å, where S had 3 Nb at 2.52 Å, 1 S at 3.07 Å and 3 K at 3.09 Å. At a charge of 0, with one unpaired electron, it has 3 Nb at 2.61 Å, 3 K at 3.08 Å and 1 S at 3.15 Å, where S had 3 Nb at 2.52 Å, 1 S at 3.07 Å and 3 K at 3.09 Å.", "At a charge of 0 a carrier has a wide orbital, which in so small a cell gains up to 0.09 eV too much by exchange with itself, so it may be bound that much less.", "Another form of this crystal is 5 meV per atom lower, so this one may be unstable to a distortion that this supercell can't hold.", "The remaining notes are on the crystal's structure and ground state.", "At its size, the gap in r²SCAN is typically 20 to 40% too narrow, by our tests, and can be under half the real one."], "on_the_method": {"known_error": "Only two deep acceptors' levels were checked, which were 0.06 and 0.13 eV deeper than measured."}}, "run_times": {"this_property": ["Our DFT code, r²SCAN single point (8 atoms, 98 k-points): 5 s on 4 vCPUs (Intel Xeon).", "Our DFT code, HSE06 single point with band energies (8 atoms, 128 k-points, bands at 5 k-points): 59 s on 16 vCPUs (Intel Xeon).", "Our DFT code, r²SCAN single point with band energies (8 atoms, 162 k-points, bands at 4 k-points): 7 s on 4 vCPUs (Intel Xeon).", "Our DFT code, r²SCAN DFPT Γ-point phonons, permittivity and Born charges with their ground state (8 atoms, 162 k-points, further k-points of its own for the field's response): 16 s on 16 vCPUs (AMD EPYC).", "pydefect, finite-size charge corrections, 9 runs: 2 to 3 s each on 4 vCPUs (AMD EPYC), summing to 20 s.", "Its runs, timed or not, include those on the perfect crystal, and the semilocal search for the defect's structures."]}}